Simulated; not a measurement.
{"formula": "La3ScMg4", "space_group": "P4/mmm", "property": "electric field gradients and quadrupole couplings", "method": {"name": "r²SCAN", "program": "dft", "known_error": "In our tests on 74 crystals, none a known magnet or with a U, 83 quadrupole couplings lay typically 10% from the measured ones, but small ones can be far off, and in four salts with nearly degenerate d orbitals Fe's Mössbauer splittings were mostly 1.6 to 3 times too large."}, "notes": ["The gradients are for atoms at rest. Vzz is the tensor's principal value of largest size. A coupling is the size of eQVzz/h, for the isotope's tabulated quadrupole moment Q (Stone, IAEA, INDC(NDS)-0833, 2021). A site's number counts its element's sites in the structure's order.", "The gradients are those of the magnetic state, whose order, uneven filling of the orbitals or slight distortion can give a site a gradient or an asymmetry that the structure's symmetry forbids. Where it makes a site's atoms differ, the largest is given. An NQR line leaves out the hyperfine field of that order, which would split it."], "caution": "Some of these results are doubtful; see the notes after them.", "structure": {"cell": {"a": 3.85, "c": 15.857}, "sites": [["La", "1a", 0, 0, 0], ["La", "2g", 0, 0, 0.2634], ["Sc", "1b", 0, 0, 0.5], ["Mg", "2h", 0.5, 0.5, 0.1307], ["Mg", "2h", 0.5, 0.5, 0.3972]], "relaxed_in": "r²SCAN", "starting_structure": "a calculated one from the Alexandria database"}, "values": {"sites": {"La1": {"Vzz_1e21_V_per_m2": -3.67, "asymmetry": 0.0, "isotope": "139La", "quadrupole_coupling_size_MHz": 18.3, "highest_NQR_line_MHz": 3.92}, "La2": {"Vzz_1e21_V_per_m2": -4.3, "asymmetry": 0.0, "isotope": "139La", "quadrupole_coupling_size_MHz": 21.4, "highest_NQR_line_MHz": 4.59}, "Sc": {"Vzz_1e21_V_per_m2": 0.59, "asymmetry": 0.0, "Vzz_axis": "along c", "isotope": "45Sc", "quadrupole_coupling_size_MHz": 3.15, "highest_NQR_line_MHz": 0.675}, "Mg1": {"Vzz_1e21_V_per_m2": 0.03}, "Mg2": {"Vzz_1e21_V_per_m2": -0.07, "asymmetry": 0.0, "isotope": "25Mg", "quadrupole_coupling_size_MHz": 0.318, "highest_NQR_line_MHz": 0.095}}}, "ground_state": {"method": "r²SCAN", "program": "dft", "energy_above_hull_meV_per_atom": 36, "magnetic_order": "ferrimagnetic", "kind_of_order_is_decided_in_this_method": false}, "notes_on_the_results": {"notes": ["At La1, La2, Mg1 and Mg2, a coarser mesh of k-points may change the gradient by up to a quarter, or by 0.04 × 10²¹ V/m² where it is small.", "At Mg1 the asymmetry comes out as 0.00, and 25Mg's coupling and highest NQR line as 0.146 and 0.044 MHz. Only Vzz is given as a value, and it shows only that the gradient is near zero, since in a metal so small a one may be mostly the k-mesh's noise.", "The remaining notes are on the crystal's structure and ground state.", "The magnetic order is undecided, since the lowest states are too close to rank with confidence. DFT often gives a metal weak moments that the real one lacks, so this one's may not be real."]}, "run_times": {"this_property": ["r²SCAN single point with electric field gradients, 2 runs (8 atoms, spin-polarised): 4.0 min (864 k-points) and 6.0 min (1,734 k-points) on 16 vCPUs (AMD EPYC)."]}}